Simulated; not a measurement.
{"formula": "C6H10Ag2I2N2S2", "space_group": "P-1", "property": "band gap", "method": {"name": "HSE06, without phonons or spin–orbit coupling, but for the values that name the coupling", "program": "dft", "known_error": "In our tests on 80 compounds of Cu or Ag, HSE06 missed the measured gap by 0.35 eV on average, and was usually too narrow."}, "notes": ["The change that spin–orbit coupling makes to the gap is from HSE06 made self-consistent with it.", "Coordinates of k are in the reciprocal axes of the conventional cell."], "values": {"band_gap_eV": 2.02, "gap_type": "indirect", "valence_top_at": "zone-boundary point k = (0, 0, 0.5)", "conduction_bottom_at": "zone-boundary point k = (0, 0.5, 0)", "least_direct_gap_eV": 2.1, "least_direct_gap_at": "zone-boundary point k = (0, 0.5, 0)", "band_gap_with_spin_orbit_eV": 1.91, "least_direct_gap_with_spin_orbit_eV": 1.97}, "structure": {"cell": {"a": 8.15, "b": 9.271, "c": 9.596, "alpha": 103.75, "beta": 106.83, "gamma": 103.7}, "sites": [["Ag", "2i", 0.1145, 0.4391, 0.0888], ["Ag", "2i", 0.3246, 0.4512, 0.8684], ["C", "2i", 0.0156, 0.2276, 0.503], ["C", "2i", 0.0226, 0.0637, 0.2669], ["C", "2i", 0.0804, 0.6682, 0.4326], ["C", "2i", 0.2649, 0.9001, 0.7252], ["C", "2i", 0.3547, 0.8727, 0.6096], ["C", "2i", 0.3619, 0.6099, 0.4685], ["N", "2i", 0.0704, 0.863, 0.6442], ["N", "2i", 0.2591, 0.7131, 0.5006], ["H", "2i", 0.0301, 0.9537, 0.2868], ["H", "2i", 0.0544, 0.9619, 0.8549], ["H", "2i", 0.1597, 0.1431, 0.2995], ["H", "2i", 0.2863, 0.83, 0.802], ["H", "2i", 0.3195, 0.0241, 0.7964], ["H", "2i", 0.299, 0.4958, 0.4766], ["H", "2i", 0.3487, 0.9569, 0.5468], ["H", "2i", 0.3651, 0.5928, 0.3524], ["H", "2i", 0.4958, 0.8848, 0.6668], ["H", "2i", 0.4996, 0.6635, 0.5528], ["S", "2i", 0.0389, 0.5064, 0.7074], ["S", "2i", 0.2271, 0.2364, 0.6026], ["I", "2i", 0.2446, 0.7711, 0.117], ["I", "2i", 0.3701, 0.2878, 0.0904]], "relaxed_in": "r²SCAN+rVV10", "starting_structure": "a measured one from the Crystallography Open Database"}, "ground_state": {"method": "r²SCAN+rVV10", "program": "dft", "energy_above_hull_meV_per_atom": 181, "band_gap_eV": 1.27, "band_gap_with_spin_orbit_eV": 1.21, "magnetic_order": "none"}, "notes_on_the_results": {"notes": ["The remaining notes are on the crystal's structure and ground state.", "Its volume ends 5% smaller than in the measured structure from which it began. The calculation leaves out thermal and zero-point expansion."]}, "run_times": {"this_property": ["HSE06 single point with band energies (48 atoms, 18 k-points, bands at 6 k-points): 41 s on 32 vCPUs (AMD EPYC).", "HSE06 single point with band energies (48 atoms, 8 k-points, bands at 1 k-point): 30 s on 16 vCPUs (AMD EPYC).", "HSE06+SOC single point with band energies (48 atoms, 8 k-points, bands at 1 k-point): 1.9 min on 32 vCPUs (AMD EPYC).", "Together these used 91 vCPU-minutes."]}}